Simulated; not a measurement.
{"title": "Pb in place of Si, by its depth in Si(001)-2×1, strained by +3.0% in its plane", "sort": "surface segregation", "process": "epitaxy on Si from the vapour, or its doping, pretreatment or contamination", "equation": "Pb (deep) + Si (shallow) → Pb (shallow) + Si (deep)", "surface": "Si(001)-2×1, strained by +3.0% in its plane: rows of dimers, eight to a cell. It is clean.", "series": [{"series": "surface segregation, as the dopant changes (crystal: Si; face: (001)-2×1; cover: none; strain: strained by +3.0% in its plane)", "what_changes": "the dopant", "here": "Pb"}, {"series": "surface segregation, as the strain changes (dopant: Pb; crystal: Si; face: (001)-2×1; cover: none)", "what_changes": "the strain", "here": "strained by +3.0% in its plane"}, {"series": "surface segregation, as the cover changes (dopant: Pb; crystal: Si; face: (001)-2×1; strain: strained by +3.0% in its plane)", "what_changes": "the cover", "here": "none"}], "method": {"slab": "The slab has 14 atomic layers, and was built, before its strain, at the bulk's r²SCAN+rVV10 lattice constants. Its lowest two layers are held, as is the underside's ending of H. The top's reconstruction and cover were chosen, and weren't tested against others. The dopant was relaxed from the lattice's sites. No other form, such as an interstitial, was searched for. For this record DFT relaxed all but the 64 held atoms of the slab's 256 (PbSi₂₂₃H₃₂), in a periodic cell of 15.84 by 15.84 Å at 90° (2.51 nm²) that is 30 Å high.", "dft": "Plane-wave PAW DFT in our DFT code, with a cutoff of 510 eV (around which the plane waves fade out), the single k-point (0.25, 0.25), Gaussian smearing of 0.02 eV and a dipole correction. Structures were converged on r²SCAN+rVV10's own forces, to 0.03 eV/Å unless a doubt says otherwise, by our optimiser, in which a learned potential only chooses the next point. Each energy is then a single point with a search for lower electronic states, magnetic ones included. The values in HSE06-D3(BJ), rev-vdW-DF2 and RPBE are such single points on r²SCAN+rVV10's structures, and not those methods' own minima or saddles. RPBE has no dispersion term, so can put a state that dispersion binds, as it does a large adsorbed molecule, far too high.", "search": "Each slab was relaxed by DFT from the built lattice, with no search for rebuilt forms, so a lower form may exist."}, "known_errors": ["This sort of step missed our check against measurements. Against 6 measured segregation enthalpies on Si(001) and Ge(001), r²SCAN+rVV10 was off by 0.29 eV on average (53% of their mean size), and too low in 4. On the same structures the error was 0.30 eV (53%) in HSE06-D3(BJ), 0.26 eV (47%) in rev-vdW-DF2, 0.28 eV (51%) in RPBE. Of 9 differences over 0.3 eV between those cases, r²SCAN+rVV10 had the right sign in 8, and was off by 0.39 eV (72%) on average. The references are all one laboratory's, from growth that may not have reached equilibrium, and no compound was checked.", "On our structures, mostly of non-metals, VASP's single points repeated 133 of r²SCAN+rVV10's barriers to 0.008 eV on average (1% of their mean size), and 159 reaction energies to 0.012 eV (1%). A finer k-mesh moved such values by under 0.01 eV on average (under 1%), and by 0.17 eV at most.", "Segregation energies can depend more on the k-mesh than that average, where the dopant gives a carrier. A dopant can also give its carrier to the surface's own states, and its energy then needn't have levelled off by the deep reference's layer.", "Energies are electronic ones, extrapolated to no smearing, with no zero-point, thermal or entropy terms and no spin–orbit coupling. They hold for this slab and coverage, and the slab's size wasn't varied for this case."], "values": [{"quantity": "segregation energy to the top atomic layer", "definition": "The neutral slab's energy with the Pb atom there, less that with it in the ninth atomic layer, so it's negative where the shallower site is favoured. There is one Pb atom to 251 Å² of the face, so neither state is the dilute bulk's.", "eV": {"r²SCAN+rVV10": -1.54, "HSE06-D3(BJ)": -1.44, "rev-vdW-DF2": -1.65, "RPBE": -1.75}, "agreement": "The slab's 3 methods with dispersion agree on the sign, and span 0.21 eV, or 14% of r²SCAN+rVV10's value. RPBE, without dispersion, has the same sign as r²SCAN+rVV10."}, {"quantity": "segregation energy to the second atomic layer", "definition": "As for the value before, at this site.", "eV": {"r²SCAN+rVV10": -0.42, "HSE06-D3(BJ)": -0.36, "rev-vdW-DF2": -0.52, "RPBE": -0.54}, "agreement": "The slab's 3 methods with dispersion agree on the sign, and span 0.16 eV, or 38% of r²SCAN+rVV10's value. RPBE, without dispersion, has the same sign as r²SCAN+rVV10."}, {"quantity": "segregation energy to the third atomic layer (between the dimer rows)", "definition": "As for the value before, at this site.", "eV": {"r²SCAN+rVV10": -0.47, "HSE06-D3(BJ)": -0.43, "rev-vdW-DF2": -0.48, "RPBE": -0.5}, "agreement": "The slab's 3 methods with dispersion agree on the sign, and span 0.05 eV, or 11% of r²SCAN+rVV10's value. RPBE, without dispersion, has the same sign as r²SCAN+rVV10."}, {"quantity": "segregation energy to the third atomic layer (under a dimer row)", "definition": "As for the value before, at this site.", "eV": {"r²SCAN+rVV10": -0.14, "HSE06-D3(BJ)": 0.04, "rev-vdW-DF2": -0.21, "RPBE": -0.2}, "agreement": "The slab's 3 methods with dispersion disagree on the sign, and span 0.25 eV, or 179% of r²SCAN+rVV10's value. RPBE, without dispersion, has the same sign as r²SCAN+rVV10."}, {"quantity": "segregation energy to the fourth atomic layer (between the dimer rows)", "definition": "As for the value before, at this site.", "eV": {"r²SCAN+rVV10": -0.34, "HSE06-D3(BJ)": -0.31, "rev-vdW-DF2": -0.33, "RPBE": -0.34}, "agreement": "The slab's 3 methods with dispersion agree on the sign, and span 0.03 eV, or 9% of r²SCAN+rVV10's value. RPBE, without dispersion, has the same sign as r²SCAN+rVV10."}, {"quantity": "segregation energy to the fourth atomic layer (under a dimer row)", "definition": "As for the value before, at this site.", "eV": {"r²SCAN+rVV10": 0.13, "HSE06-D3(BJ)": 0.2, "rev-vdW-DF2": 0.09, "RPBE": 0.06}, "agreement": "The slab's 3 methods with dispersion agree on the sign, and span 0.11 eV, or 85% of r²SCAN+rVV10's value. RPBE, without dispersion, has the same sign as r²SCAN+rVV10."}, {"quantity": "segregation energy to the sixth atomic layer", "definition": "As for the value before, at this site.", "eV": {"r²SCAN+rVV10": -0.03, "HSE06-D3(BJ)": -0.02, "rev-vdW-DF2": -0.03, "RPBE": -0.03}, "agreement": "The slab's 3 methods with dispersion agree on the sign, and span 0.01 eV."}], "notes": ["HSE06-D3(BJ)'s values are less sure, since the program warned of the state “Pb in the top atomic layer”, the state “Pb in the second atomic layer”, the state “Pb in the third atomic layer (under a dimer row)” and the state “Pb in the fourth atomic layer (under a dimer row)” (dispersion reference change)."], "states": {"about": "All of these are r²SCAN+rVV10's, unless a key names another method. An atom's number is its place in the cell, and a bonded neighbour is any atom within about 1.3 times the sum of the covalent radii, which at a saddle can be a mere contact. Bader's charges are left out where their basins were doubtful, and on a slab with covalent bonds between like atoms, where their signs can mislead. Löwdin's are on another scale, and are too positive by the electrons that their orbitals miss, as their mean shows. A slab's gap and edges are those of the whole thin slab at its k-points, surface states and underside included, so they aren't the material's own. Those points omit Γ, so they can overstate even the slab's gap, and serve only to compare states. The dipole is the whole cell's, and is positive where its positive end is on top.", "each": [{"state": "Pb in the top atomic layer", "formula": "PbSi₂₂₃H₃₂", "forms_relaxed_by_dft": 2, "bonded_neighbours_Å": {"Pb11": "Si27 2.79, Si23 2.79, Si12 2.81"}, "loewdin_charges_e": {"Pb11": 0.1, "mean of all atoms": 0.04}, "gap_eV": {"r²SCAN+rVV10": 0.29, "HSE06-D3(BJ)": 0.64}, "band_edges_from_the_vacuum_eV": {"r²SCAN+rVV10": {"highest_filled": -5.06, "lowest_empty": -4.77}, "HSE06-D3(BJ)": {"highest_filled": -5.2, "lowest_empty": -4.56}}, "dipole_e_Å": -0.16, "positions_Å": "Pb11 8.48 7.92 24.88; Si12 11.08 7.92 23.80; Si23 7.98 5.96 22.95; Si27 7.98 9.87 22.95"}, {"state": "Pb in the second atomic layer", "formula": "PbSi₂₂₃H₃₂", "forms_relaxed_by_dft": 4, "bonded_neighbours_Å": {"Pb23": "Si11 2.62, Si38 2.68, Si7 2.68, Si39 2.77"}, "loewdin_charges_e": {"Pb23": 0.13, "mean of all atoms": 0.04}, "gap_eV": {"r²SCAN+rVV10": 0.32, "HSE06-D3(BJ)": 0.67}, "band_edges_from_the_vacuum_eV": {"r²SCAN+rVV10": {"highest_filled": -5.2, "lowest_empty": -4.88}, "HSE06-D3(BJ)": {"highest_filled": -5.35, "lowest_empty": -4.68}}, "dipole_e_Å": -0.33, "positions_Å": "Si7 8.78 3.61 24.60; Si11 9.03 8.02 23.79; Pb23 7.86 5.74 23.26; Si38 5.73 5.94 21.66; Si39 9.94 5.97 21.44"}, {"state": "Pb in the third atomic layer (between the dimer rows)", "formula": "PbSi₂₂₃H₃₂", "forms_relaxed_by_dft": 2, "bonded_neighbours_Å": {"Pb38": "Si23 2.65, Si22 2.65, Si54 2.66, Si58 2.66"}, "loewdin_charges_e": {"Pb38": 0.1, "mean of all atoms": 0.04}, "gap_eV": {"r²SCAN+rVV10": 0.33, "HSE06-D3(BJ)": 0.68}, "band_edges_from_the_vacuum_eV": {"r²SCAN+rVV10": {"highest_filled": -5.2, "lowest_empty": -4.87}, "HSE06-D3(BJ)": {"highest_filled": -5.35, "lowest_empty": -4.67}}, "dipole_e_Å": -0.31, "positions_Å": "Si22 3.61 6.07 23.14; Si23 8.27 5.80 23.14; Pb38 5.94 5.94 21.88; Si54 5.91 3.81 20.28; Si58 5.97 8.06 20.28"}, {"state": "Pb in the third atomic layer (under a dimer row)", "formula": "PbSi₂₂₃H₃₂", "forms_relaxed_by_dft": 2, "bonded_neighbours_Å": {"Pb39": "Si55 2.63, Si59 2.63, Si23 2.76, Si24 2.76, Si8 3.16, Si11 3.16"}, "loewdin_charges_e": {"Pb39": 0.2, "mean of all atoms": 0.04}, "gap_eV": {"r²SCAN+rVV10": 0.18, "HSE06-D3(BJ)": 0.48}, "band_edges_from_the_vacuum_eV": {"r²SCAN+rVV10": {"highest_filled": -5.08, "lowest_empty": -4.9}, "HSE06-D3(BJ)": {"highest_filled": -5.19, "lowest_empty": -4.71}}, "dipole_e_Å": -0.42, "positions_Å": "Si8 10.93 4.04 23.73; Si11 8.86 7.84 23.73; Si23 7.82 5.84 23.24; Si24 11.98 6.04 23.24; Pb39 9.90 5.94 21.43; Si55 9.83 3.74 19.99; Si59 9.97 8.13 19.99"}, {"state": "Pb in the fourth atomic layer (between the dimer rows)", "formula": "PbSi₂₂₃H₃₂", "forms_relaxed_by_dft": 2, "bonded_neighbours_Å": {"Pb58": "Si74 2.63, Si38 2.64, Si42 2.64, Si75 2.65"}, "loewdin_charges_e": {"Pb58": 0.09, "mean of all atoms": 0.04}, "gap_eV": {"r²SCAN+rVV10": 0.29, "HSE06-D3(BJ)": 0.64}, "band_edges_from_the_vacuum_eV": {"r²SCAN+rVV10": {"highest_filled": -5.18, "lowest_empty": -4.88}, "HSE06-D3(BJ)": {"highest_filled": -5.33, "lowest_empty": -4.69}}, "dipole_e_Å": -0.31, "positions_Å": "Si38 5.94 5.74 21.92; Si42 5.94 10.09 21.92; Pb58 5.89 7.92 20.42; Si74 3.82 7.92 18.79; Si75 7.99 7.92 18.79"}, {"state": "Pb in the fourth atomic layer (under a dimer row)", "formula": "PbSi₂₂₃H₃₂", "forms_relaxed_by_dft": 2, "bonded_neighbours_Å": {"Pb59": "Si76 2.58, Si75 2.62, Si43 2.63, Si39 2.63"}, "loewdin_charges_e": {"Pb59": 0.05, "mean of all atoms": 0.04}, "gap_eV": {"r²SCAN+rVV10": 0.22, "HSE06-D3(BJ)": 0.56}, "band_edges_from_the_vacuum_eV": {"r²SCAN+rVV10": {"highest_filled": -5.13, "lowest_empty": -4.91}, "HSE06-D3(BJ)": {"highest_filled": -5.28, "lowest_empty": -4.71}}, "dipole_e_Å": -0.36, "positions_Å": "Si39 9.89 5.69 21.59; Si43 9.89 10.11 21.57; Pb59 9.99 7.90 20.15; Si75 7.72 7.91 18.84; Si76 12.18 7.92 18.79"}, {"state": "Pb in the sixth atomic layer", "formula": "PbSi₂₂₃H₃₂", "forms_relaxed_by_dft": 2, "bonded_neighbours_Å": {"Pb87": "Si102 2.60, Si71 2.61, Si75 2.61, Si103 2.62"}, "loewdin_charges_e": {"Pb87": 0.09, "mean of all atoms": 0.04}, "gap_eV": {"r²SCAN+rVV10": 0.27, "HSE06-D3(BJ)": 0.62}, "band_edges_from_the_vacuum_eV": {"r²SCAN+rVV10": {"highest_filled": -5.17, "lowest_empty": -4.9}, "HSE06-D3(BJ)": {"highest_filled": -5.32, "lowest_empty": -4.7}}, "dipole_e_Å": -0.32, "positions_Å": "Si71 7.83 3.77 19.05; Si75 7.89 8.11 19.05; Pb87 7.87 5.94 17.60; Si102 5.76 5.94 16.09; Si103 10.07 5.94 16.18"}, {"state": "Pb in the ninth atomic layer", "formula": "PbSi₂₂₃H₃₂", "forms_relaxed_by_dft": 2, "bonded_neighbours_Å": {"Pb139": "Si122 2.60, Si151 2.60, Si155 2.60, Si123 2.61"}, "loewdin_charges_e": {"Pb139": 0.08, "mean of all atoms": 0.04}, "gap_eV": {"r²SCAN+rVV10": 0.28, "HSE06-D3(BJ)": 0.63}, "band_edges_from_the_vacuum_eV": {"r²SCAN+rVV10": {"highest_filled": -5.18, "lowest_empty": -4.9}, "HSE06-D3(BJ)": {"highest_filled": -5.33, "lowest_empty": -4.7}}, "dipole_e_Å": -0.32, "positions_Å": "Si122 5.75 7.92 15.03; Si123 10.08 7.92 15.09; Pb139 7.93 7.92 13.62; Si151 7.93 5.77 12.16; Si155 7.93 10.07 12.16"}]}, "run_times": ["r²SCAN+rVV10 relaxation in our DFT code, with the learned potential PET-MAD choosing the steps, 18 runs (256 atoms): 209 to 783 s each on 16 vCPUs (AMD EPYC, Intel Xeon).", "r²SCAN+rVV10 single point in our DFT code, with a search for lower electronic states, 16 runs (256 atoms): 447 to 7,023 s each on 16 vCPUs (AMD EPYC, Intel Xeon, Intel Xeon 6975P-C).", "a run of our DFT code that needed more memory, 2 runs (256 atoms): 299 to 960 s each on 16 vCPUs (Intel Xeon).", "r²SCAN+rVV10 single point in our DFT code, with a search for lower electronic states, 2 runs (256 atoms): 541 to 904 s each on 32 vCPUs (AMD EPYC 9755, Intel Xeon).", "rev-vdW-DF2 single point in our DFT code, with a search for lower electronic states, 8 runs (256 atoms): 164 to 589 s each on 16 vCPUs (AMD EPYC, Intel Xeon).", "RPBE single point in our DFT code, with a search for lower electronic states, 8 runs (256 atoms): 211 to 1,052 s each on 16 vCPUs (AMD EPYC, Intel Xeon).", "HSE06-D3(BJ) single point in our DFT code, with a search for lower electronic states, 8 runs (256 atoms): 36 to 53 s each on one H100."]}